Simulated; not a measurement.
{"formula": "Mg2MnNi3", "space_group": "P6_3/mmc", "property": "magnetic moments under pressure", "method": {"name": "r²SCAN, from cells of slightly less and more volume with the shape and atoms relaxed, at 0 K", "program": "dft", "known_error": "In our tests of r²SCAN on three strongly magnetic metals, the net moment's fall with pressure was within 12% of the measured one in two of them, but three times too small in YFe₂, and in 29 crystals whose d ln m/d ln V was 1 or more, another meta-GGA found no magnetic order in half, and typically differed by a factor of two in the rest."}, "notes": ["The remaining notes are on the crystal's structure and ground state.", "r²SCAN can give a metal moments that are too large, or that the real one lacks, and can choose the wrong order."], "structure": {"cell": {"a": 4.911, "c": 7.757}, "sites": [["Mg", "4f", "1/3", "2/3", 0.0673], ["Mn", "2a", 0, 0, 0], ["Ni", "6h", 0.8268, 0.6536, 0.25]], "relaxed_in": "r²SCAN", "starting_structure": "a guess, made by putting other elements into another crystal's structure, and relaxing or resizing it with learned potentials"}, "values": {"log_moment_slope_with_log_volume": 0.51, "hydrostatic_bulk_modulus_GPa": 117}, "ground_state": {"method": "r²SCAN", "program": "dft", "energy_above_hull_meV_per_atom": 0, "magnetic_order": "ferromagnetic"}, "notes_on_the_results": {"notes": ["With 2% less and more volume (steps of 0.02 in ln V), and the shape and atoms relaxed, in the same magnetic order, the pressure changes by +2.45 and −2.24 GPa, which is a bulk modulus of 117 GPa. Each 1% of volume changes a by 0.34% and c by 0.33%.", "The integral of the spin density's size, which is 0.86 μB per atom, changes by −1.01% when squeezed and by +1.04% when stretched, so d ln m/d ln V is 0.51. The net moment changes by −0.042 and +0.046 μB per formula unit."]}, "run_times": {"this_property": ["r²SCAN relaxation in a fixed cell, 5 runs (12 atoms, 700 k-points, spin-polarised): from 13 s (1 step) to 28 s (3 steps) on 16 vCPUs (AMD EPYC), summing to 1.8 min."]}}